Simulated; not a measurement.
{"what": "The least recoil energy that knocks Pd off a surface, as in sputtering and in the ion step of plasma atomic layer etching", "surface": "bare Pd(111)", "kick": "It's given to the Pd atom, along the outward normal.", "series": "Other records change the material, its ending, the modifier, its coverage, the kicked atoms or the angle.", "method": "Born–Oppenheimer molecular dynamics in plane-wave PAW DFT, with r²SCAN in VASP, a cutoff of 400 eV and no dipole correction. It has a shifted 2×2 mesh, Gaussian smearing of 0.2 eV, whose free energy it follows, and the PAW file Pd.", "search": "The kicked atoms are given one common velocity, and the rest start still, at 0 K. Velocity Verlet moves them on VASP's forces, with no thermostat and a time step that keeps each move under about 0.1 Å. As bonds stretch, the electrons are solved again from spin-polarised starts, and a lower state is taken. A trial near the threshold then goes back to about where that state became the lower. The energy that it still gains is added to the outward motion of the kicked atoms and their ligands. A trial ends once the leading atom has turned back, or has come clear, with whatever it carries, by 2.5 Å more than the covalent radii's sum and at least 4 Å, or by 0.8 Å less once it's over the whole slab and pulled by under 0.2 eV/Å. One that does neither in 1.6 ps or 700 steps, or that nears the slab's next image, counts as not leaving. One that is clear counts as leaving if it has energy to spare. That is its kinetic energy along the normal, less the binding that remains and the numerical drift of the total energy, of which a hot molecule, or one with atoms that weren't kicked, is charged only its rise's share. The binding comes from the slab and the fragment calculated apart, each neutral and as it stands. Kicks are tried until one that takes it off and one that doesn't lie within 6%. That assumes that a stronger kick never does less, which can fail where the atom runs into others or can take them with it. Where that seemed likely, a weaker kick was tried too.", "limits": "This is one site and one direction, and counts only the first flight. What leaves is taken to be neutral, and the electrons stay in their lowest state that was found. Their total spin is free to change, which a real flight may be too quick for, and would then cost more. There are no vibrations, which would spread the threshold, and no spin–orbit coupling, which would lower it for a heavy open-shell atom. It isn't the ion energy at which sputtering begins, since an ion passes on only part of its energy, and that has to be turned outwards.", "check_against_measurements": "Three thresholds in r²SCAN were checked against electron-beam damage. A threshold's largest part is the energy to free an atom, which was checked by 24 elements' cohesive energies, without zero-point or spin–orbit terms. In r²SCAN those are a mean of 0.36 eV (6%) off, and the differences between elements 0.51 eV (25%), of which 94% have the right sign. The three thresholds meet the marks that were set beforehand, but those differences miss theirs, of 20%, so a comparison between elemental solids is rough. Pd's own cohesive energy is 4.17 eV, 7.1% over the measured one (Kittel, 2005).", "slab": "Pd₆₀, over 79 Å². The slab was cut from the bulk crystal, with 5 atomic layers. The lowest 2 are held at the bulk's places. Its lattice is r²SCAN+rVV10's, from our DFT code. Its free atoms were relaxed in r²SCAN in VASP, to a largest force of 0.03 eV/Å. The relaxation was local, and in this one cell, so it can miss a reconstruction of the real face.", "threshold_in_r²SCAN": {"eV": 5.49, "between_eV": [5.43, 5.729], "found": "where the spare energy vanishes, by interpolation", "the_Pd_leaves_just_above_it_as": "Pd", "ratio_to_the_frozen_removal_energy": 1.05}, "doubts": ["Some of these results are doubtful; see the notes after them."], "the_kicked_atoms": {"about": "In r²SCAN, before the kick. Bonds are judged by distance, up to 1.25 times the covalent radii's sum, but none is counted between a compound's cations, and only one for an H on a non-metal. Bader's charges scatter by about 0.1 e between like atoms.", "kicked_mass_Da": 106.4, "depth_of_the_Pd_under_the_highest_atom_Å": 0.0, "bonds_to_the_rest_Å": {"Pd–Pd": [2.75, 2.75, 2.75, 2.75, 2.75, 2.75, 2.77, 2.77, 2.78]}, "Bader_charges_e": {"the_kicked_Pd": -0.03, "mean_of_the_atoms_that_hold_it": {"Pd": -0.01}}, "the_slab's_moment_μB": 24.73}, "frozen_removal_energy": {"about": "The energy to take the kicked atoms far away with every atom frozen, theirs and the slab's, as single points on the r²SCAN structure. The slab and the free atoms are each neutral, and each the lowest that a few starting spins led to. The other methods start from r²SCAN's electronic states, and only rVV10 has long-range dispersion. Nothing relaxes, so it's more than a desorption energy.", "eV": {"r²SCAN": 5.22, "r²SCAN+rVV10": 5.61, "PBEsol": 5.69, "RPBE": 3.88}, "the_methods": "agree that it costs energy", "spread_eV": 1.8, "spread_%_of_r²SCAN's": 34.6, "moments_in_r²SCAN_μB": {"free Pd": 0, "the slab that is left": 24.21}, "note": "The slab that is left has 0.0 μB in PBEsol and 0.0 μB in RPBE."}, "trials_in_r²SCAN": [{"kick_eV": 5.43, "outcome": "Pd comes clear, but would fall back", "after_fs": 286, "steps_calculated": 61, "highest_rise_Å": 4.36, "kinetic_energy_along_the_normal_eV": 0.2, "binding_that_remains_eV": 0.25, "spare_eV": -0.06, "drift_of_the_total_energy_%_of_the_kick": 0.2}, {"kick_eV": 5.729, "outcome": "Pd leaves", "after_fs": 238, "steps_calculated": 54, "highest_rise_Å": 4.34, "kinetic_energy_along_the_normal_eV": 0.5, "binding_that_remains_eV": 0.26, "spare_eV": 0.24, "drift_of_the_total_energy_%_of_the_kick": 0.0}, {"kick_eV": 7.605, "outcome": "Pd leaves", "after_fs": 173, "steps_calculated": 53, "highest_rise_Å": 4.67, "kinetic_energy_along_the_normal_eV": 2.28, "binding_that_remains_eV": 0.21, "spare_eV": 2.17, "drift_of_the_total_energy_%_of_the_kick": -1.4}], "the_slowest_flight_that_left": {"about": "In r²SCAN, after the kick of 5.729 eV. The rise, the kinetic energy and the pull are along the normal, for the centre of mass of the kicked atoms with any ligands that hung on them, less any that have broken away. Their moment is that within the PAW spheres, which hold only part of it.", "columns": ["fs", "rise_Å", "kinetic_energy_eV", "the_cell's_potential_energy_eV", "pull_back_eV_per_Å", "moment_μB"], "rows": [[16.53, 0.53, 5.33, 0.4, 1.14, 0.31], [34.39, 1.06, 4.62, 1.09, 1.48, 0.28], [50.47, 1.51, 3.87, 1.8, 1.84, 0.26], [72.13, 2.04, 2.84, 2.76, 1.93, 0.24], [97.93, 2.57, 1.91, 3.7, 1.59, 0.22], [124.03, 3.01, 1.31, 4.34, 1.14, 0.2], [159.88, 3.51, 0.84, 4.79, 0.75, 0.18], [207.88, 4.05, 0.58, 4.97, 0.36, 0.17]], "hardest_pull_eV_per_Å": 1.95, "at_a_rise_of_Å": 1.95, "as_Pd_comes_clear": {"angle_from_the_normal_deg": 0, "kinetic_energy_of_its_sideways_motion_eV": 0.0, "kinetic_energy_of_the_slab_eV": 0.18, "largest_move_of_an_atom_of_the_slab_Å": 0.16}}, "least_energy_of_a_particle_that_could_give_the_kick": {"about": "By the kinematics of one elastic head-on collision, from the r²SCAN threshold. They hold only for one direct hit from behind the atom, as by an electron that has crossed a thin foil, and aren't thresholds for a plasma's ions.", "an_ion_eV": {"He": 39.3, "Ne": 10.2, "Ar": 6.92, "Kr": 5.57, "Xe": 5.55}, "an_electron_keV": 219.0}, "tests_of_the_method": {"The frozen removal energy in r²SCAN on a shifted 4×4 mesh": {"eV": 5.23, "difference_eV": 0.01, "difference_%": 0.2}, "The frozen removal energy in r²SCAN with harder or semicore PAW files at 600 eV": {"eV": 5.13, "difference_eV": -0.09, "difference_%": -1.7}}, "structure": {"about": "In Å, with atoms counted from 0.", "cell": [[9.529, 0.0, 0.0], [-4.765, 8.253, 0.0], [0.0, 0.0, 23.0]], "symbols": ["Pd", "Pd", "Pd", "Pd", "Pd", "Pd", "Pd", "Pd", "Pd", "Pd", "Pd", "Pd", "Pd", "Pd", "Pd", "Pd", "Pd", "Pd", "Pd", "Pd", "Pd", "Pd", "Pd", "Pd", "Pd", "Pd", "Pd", "Pd", "Pd", "Pd", "Pd", "Pd", "Pd", "Pd", "Pd", "Pd", "Pd", "Pd", "Pd", "Pd", "Pd", "Pd", "Pd", "Pd", "Pd", "Pd", "Pd", "Pd", "Pd", "Pd", "Pd", "Pd", "Pd", "Pd", "Pd", "Pd", "Pd", "Pd", "Pd", "Pd"], "positions": [[-1.588, 2.751, 2.0], [-1.588, 5.502, 2.0], [-3.971, 6.877, 2.0], [0.794, 1.376, 2.0], [0.794, 4.126, 2.0], [3.176, 0.0, 2.0], [3.176, 2.751, 2.0], [3.176, 5.502, 2.0], [0.794, 6.877, 2.0], [5.559, 1.376, 2.0], [5.559, 4.126, 2.0], [7.941, 0.0, 2.0], [-0.794, 1.376, 4.246], [-0.794, 4.126, 4.246], [-3.176, 5.502, 4.246], [1.588, 0.0, 4.246], [1.588, 2.751, 4.246], [-0.794, 6.877, 4.246], [3.971, 1.376, 4.246], [3.971, 4.126, 4.246], [1.588, 5.502, 4.246], [6.353, 0.0, 4.246], [6.353, 2.751, 4.246], [3.971, 6.877, 4.246], [0.0, 0.0, 6.499], [0.0, 2.751, 6.499], [-2.383, 4.126, 6.499], [-2.382, 6.877, 6.499], [2.382, 1.375, 6.499], [0.0, 5.502, 6.499], [4.765, 0.0, 6.499], [4.765, 2.751, 6.5], [2.382, 4.126, 6.499], [2.382, 6.877, 6.499], [7.147, 1.375, 6.499], [4.765, 5.502, 6.5], [-3.97, 6.878, 8.759], [0.794, 1.376, 8.758], [-1.588, 2.752, 8.758], [-1.588, 5.503, 8.759], [3.176, 0.001, 8.759], [0.794, 4.127, 8.758], [0.794, 6.878, 8.758], [5.559, 1.377, 8.759], [3.176, 2.752, 8.758], [3.176, 5.503, 8.758], [7.941, 0.001, 8.758], [5.559, 4.128, 8.759], [-3.171, 5.512, 11.032], [1.593, 0.01, 11.032], [-0.789, 1.386, 11.032], [-0.789, 4.137, 11.032], [-0.789, 6.887, 11.032], [1.593, 2.761, 11.032], [1.594, 5.512, 11.032], [6.358, 0.011, 11.032], [3.976, 1.386, 11.032], [3.976, 4.137, 11.032], [3.976, 6.888, 11.032], [6.358, 2.761, 11.032]], "held_atoms": [0, 1, 2, 3, 4, 5, 6, 7, 8, 9, 10, 11, 12, 13, 14, 15, 16, 17, 18, 19, 20, 21, 22, 23], "kicked_atoms": [48], "direction_of_the_kick": [0, 0, 1], "moves_of_over_0.2_Å_by_the_end_of_the_trial_at_5.729_eV": {"Pd 48": [0.0, 0.01, 4.34]}}, "notes_on_the_results": {"doubts": ["r²SCAN gives this metal's slab magnetic moments, which the real one probably lacks."]}, "run_times": ["r²SCAN relaxation in VASP (60 atoms): 1,392 s on 32 vCPUs (Intel Xeon).", "single point in VASP (r²SCAN), 9 runs (59 to 60 atoms): 315 to 6,344 s each on 32 vCPUs (AMD EPYC, Intel Xeon).", "single points of a free atom or molecule in VASP, in several spin states (r²SCAN), 2 runs (1 atoms): 230 to 955 s each on 16 vCPUs (AMD EPYC).", "a leg of a r²SCAN trajectory in VASP, 8 runs (60 atoms): 1,455 to 5,750 s each on 32 vCPUs (AMD EPYC, Intel Xeon).", "single points in VASP (r²SCAN, r²SCAN+rVV10, PBEsol, RPBE), 2 runs (59 to 60 atoms): 1,435 to 1,612 s each on 32 vCPUs (AMD EPYC).", "single points of a free atom or molecule in VASP, in several spin states (r²SCAN, r²SCAN+rVV10, PBEsol, RPBE) (1 atoms): 340 s on 16 vCPUs (AMD EPYC).", "r²SCAN single point in VASP, with Bader's charges by critic2 (60 atoms): 682 s on 32 vCPUs (AMD EPYC)."]}